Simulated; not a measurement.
{"formula": "KScGe2Br8", "space_group": "P-1", "property": "refractive index and optical absorption", "method": {"name": "r²SCAN+rVV10 by independent particles, moved to HSE06's gap, without excitons, local fields, phonons or spin–orbit coupling", "program": "dft", "known_error": "In our tests on 54 crystals with direct gaps over 1.2 eV, it missed the refractive index measured below the gap by 3% on average, while Abbe numbers were about a quarter too high, and absorption near the edge was often only half the measured."}, "notes": ["Local fields would lower the index and the absorption most for light polarised perpendicular to its layers. In our tests on four layered semiconductors, that index less the one within the layers was 0.2 to 0.6 too high, so a large birefringence may be half the real one, and a small one many times too small or of the wrong sign.", "The onsets share the error of HSE06's gap. In our tests on 31 oxides and halides of Zn, Cd, Ga, In, Ge, Sn or Sb, HSE06's gap was nearly always narrower than the measured one, by 0.55 eV on average.", "Coordinates of k are in the reciprocal axes of the conventional cell.", "The remaining notes are on the crystal's structure and ground state.", "The gap of a halide in r²SCAN+rVV10 is typically 25 to 35% too narrow, by our tests."], "caution": "Some of these results are doubtful; see the notes after them.", "values": {"refractive_index_at_long_wavelengths": 2.06, "electronic_permittivity": 4.24, "refractive_index_at_589_nm": 2.15, "refractive_index_at_589_nm_by_polarisation": {"at 51° from c": 2.05, "at 29° from b": 2.17, "at 38° from a": 2.24}, "birefringence_at_long_wavelengths": 0.137, "birefringence_at_589_nm": 0.184, "abbe_number": 15, "onset_of_direct_absorption_at_1_per_μm_eV": 3.73, "onset_above_band_gap_eV": 0.13, "onset_of_direct_absorption_at_10_per_μm_eV": 3.81, "direct_absorption_at_589_nm_per_μm": 0, "efficiency_of_an_ideal_solar_cell_0.5_μm_thick_by_direct_absorption_percent": 0.4}, "structure": {"cell": {"a": 6.263, "b": 7.408, "c": 8.291, "alpha": 92.64, "beta": 102.32, "gamma": 96.61}, "sites": [["K", "1a", 0, 0, 0], ["Sc", "1b", 0, 0, 0.5], ["Ge", "2i", 0.473, 0.618, 0.251], ["Br", "2i", 0.1466, 0.7067, 0.3821], ["Br", "2i", 0.2229, 0.2195, 0.3462], ["Br", "2i", 0.2568, 0.6177, 0.9677], ["Br", "2i", 0.3496, 0.0493, 0.7612]], "relaxed_in": "r²SCAN+rVV10", "starting_structure": "a calculated one from the Alexandria database"}, "ground_state": {"method": "r²SCAN+rVV10", "program": "dft", "energy_above_hull_meV_per_atom": 52, "magnetic_order": "none"}, "notes_on_the_results": {"notes": ["Every transition is moved up by 0.74 eV, which makes the least direct gap 3.73 eV, as in HSE06. The band gap in HSE06 is 3.60 eV, and without phonons nothing is absorbed between the two.", "The transition across r²SCAN+rVV10's least direct gap, at the zone-boundary point k = (0, 0.5, 0), is allowed: its Kane energy 2|p|²/m is 1.04 eV, as a mean over polarisations.", "Some polarisation reaches 1 per μm at 3.73 eV, and at 3.91 eV all of them do, a spread of 0.18 eV. The first polarisation lies at 31° from a and the last at 36° from c, 89° apart.", "Up to 11 eV, the mean ε₂, smoothed by 0.1 eV, has a peak of 5.7 at 6.0 eV.", "Spin–orbit coupling, which is left out, narrows the band gap by 0.05 eV, and may move the onsets by as much."]}, "run_times": {"this_property": ["HSE06 single point with band energies (12 atoms, 30 k-points, bands at 8 k-points): 39 s on 16 vCPUs (Intel Xeon).", "r²SCAN+rVV10 single point with independent-particle optics (12 atoms, 48 k-points, 24-point k-mesh for the optics, 122 bands, k·p interpolation between the k-points): 19 s on 16 vCPUs (Intel Xeon).", "r²SCAN+rVV10 single point with independent-particle optics (12 atoms, 48 k-points, 1 k-point for the optics, 33 empty bands): 19 s on 16 vCPUs (Intel Xeon).", "Together these used 21 vCPU-minutes."]}}